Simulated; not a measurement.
{"series": "Ions by the loss of I from BBr₃₋ₙIₙ, in the gas", "what_changes": "the number of Br ligands that I replaces, n", "about": "These values are gathered from the members' own records, and the series may have further members that aren't given here. A pair of members is compared in the methods that have both. The methods disagree on it if two put it in opposite orders, each by more than any stated margin, and it's otherwise too close to tell if one is within that margin. Signs are counted likewise. A percentage is null where the mean size is within the margin. Agreement between methods doesn't show that they're right.", "quantities": [{"quantity": "the threshold at 0 K of dissociative attachment, with the electron on what is lost, in eV", "methods_and_checks": ["A threshold is the least energy that an electron has to bring for the parts at rest, with no barrier or resonance calculated, and a negative one means that the step gives out energy. Single points in PySCF, in a triple-zeta basis with diffuse functions (quadruple zeta for CCSD(T)), on ωB97X-D3(BJ) structures, with a shared spin–orbit shift and, unless the value is vertical, zero-point energy. A member may never have been made. Each ion has the lowest form that any start reached. Other isomers weren't searched for, and may lie lower. Thresholds of attachment aren't checked against measurements."], "members": [{"member": "e⁻ + BBr2I → BBr2 + I⁻", "ωB97M-V": 0.46, "PBE0-D3(BJ)": 0.41, "r²SCAN-D4": 0.25, "B2GP-PLYP-D3(BJ)": 0.46, "CCSD(T)": 0.39}, {"member": "e⁻ + BBrI2 → BBrI + I⁻", "ωB97M-V": 0.44, "PBE0-D3(BJ)": 0.39, "r²SCAN-D4": 0.22, "B2GP-PLYP-D3(BJ)": 0.44, "CCSD(T)": 0.35}], "agreement": {"margin": 0.05, "all methods": {"on_each_member's_sign": {"agree": 2, "disagree": 0}, "on_each_pair's_order": {"agree": 0, "disagree": 0, "too_close_to_tell": 1}}, "PBE0-D3(BJ) against ωB97M-V": {"on_each_member's_sign": {"agree": 2, "disagree": 0}, "on_each_pair's_order": {"agree": 0, "disagree": 0, "too_close_to_tell": 1}, "mean_difference": -0.05, "mean_absolute_difference_as_percent_of_the_mean_size": 11.1, "mean_absolute_difference_in_changes_between_members_as_percent_of_their_mean_size": null}, "r²SCAN-D4 against ωB97M-V": {"on_each_member's_sign": {"agree": 2, "disagree": 0}, "on_each_pair's_order": {"agree": 0, "disagree": 0, "too_close_to_tell": 1}, "mean_difference": -0.215, "mean_absolute_difference_as_percent_of_the_mean_size": 47.8, "mean_absolute_difference_in_changes_between_members_as_percent_of_their_mean_size": null}, "B2GP-PLYP-D3(BJ) against ωB97M-V": {"on_each_member's_sign": {"agree": 2, "disagree": 0}, "on_each_pair's_order": {"agree": 0, "disagree": 0, "too_close_to_tell": 1}, "mean_difference": 0.0, "mean_absolute_difference_as_percent_of_the_mean_size": 0.0, "mean_absolute_difference_in_changes_between_members_as_percent_of_their_mean_size": null}, "CCSD(T) against ωB97M-V": {"on_each_member's_sign": {"agree": 2, "disagree": 0}, "on_each_pair's_order": {"agree": 0, "disagree": 0, "too_close_to_tell": 1}, "mean_difference": -0.08, "mean_absolute_difference_as_percent_of_the_mean_size": 17.8, "mean_absolute_difference_in_changes_between_members_as_percent_of_their_mean_size": null}}}, {"quantity": "the threshold at 0 K of dissociative ionisation, in eV", "methods_and_checks": ["A threshold is the least energy that an electron has to bring for the parts at rest, with no barrier or resonance calculated, and a negative one means that the step gives out energy. Single points in PySCF, in a triple-zeta basis with diffuse functions (quadruple zeta for CCSD(T)), on ωB97X-D3(BJ) structures, with a shared spin–orbit shift and, unless the value is vertical, zero-point energy. A member may never have been made. Each ion has the lowest form that any start reached. Other isomers weren't searched for, and may lie lower. The check that follows covers only the members that are marked as within it. On 16 measured thresholds of dissociative ionisation (of halomethanes, three hydrides and three carbonyls), ωB97M-V is off by a mean of 0.25 eV (2.1%), which passes the limit of 3% that was set beforehand, as do its trends."], "members": [{"member": "e⁻ + BBr2I → BBr2⁺ + I + 2 e⁻", "ωB97M-V": 10.4, "PBE0-D3(BJ)": 10.6, "r²SCAN-D4": 10.51, "B2GP-PLYP-D3(BJ)": 10.44, "CCSD(T)": 10.45}, {"member": "e⁻ + BBrI2 → BBrI⁺ + I + 2 e⁻", "ωB97M-V": 10.22, "PBE0-D3(BJ)": 10.39, "r²SCAN-D4": 10.29, "B2GP-PLYP-D3(BJ)": 10.23, "CCSD(T)": 10.23}], "agreement": {"margin": 0.05, "all methods": {"on_each_member's_sign": {"agree": 2, "disagree": 0}, "on_each_pair's_order": {"agree": 1, "disagree": 0}}, "PBE0-D3(BJ) against ωB97M-V": {"on_each_member's_sign": {"agree": 2, "disagree": 0}, "on_each_pair's_order": {"agree": 1, "disagree": 0}, "mean_difference": 0.185, "mean_absolute_difference_as_percent_of_the_mean_size": 1.8, "mean_absolute_difference_in_changes_between_members_as_percent_of_their_mean_size": 16.7}, "r²SCAN-D4 against ωB97M-V": {"on_each_member's_sign": {"agree": 2, "disagree": 0}, "on_each_pair's_order": {"agree": 1, "disagree": 0}, "mean_difference": 0.09, "mean_absolute_difference_as_percent_of_the_mean_size": 0.9, "mean_absolute_difference_in_changes_between_members_as_percent_of_their_mean_size": 22.2}, "B2GP-PLYP-D3(BJ) against ωB97M-V": {"on_each_member's_sign": {"agree": 2, "disagree": 0}, "on_each_pair's_order": {"agree": 1, "disagree": 0}, "mean_difference": 0.025, "mean_absolute_difference_as_percent_of_the_mean_size": 0.2, "mean_absolute_difference_in_changes_between_members_as_percent_of_their_mean_size": 16.7}, "CCSD(T) against ωB97M-V": {"on_each_member's_sign": {"agree": 2, "disagree": 0}, "on_each_pair's_order": {"agree": 1, "disagree": 0}, "mean_difference": 0.03, "mean_absolute_difference_as_percent_of_the_mean_size": 0.3, "mean_absolute_difference_in_changes_between_members_as_percent_of_their_mean_size": 22.2}}}, {"quantity": "the threshold at 0 K of dissociative attachment, with the electron on what remains, in eV", "methods_and_checks": ["A threshold is the least energy that an electron has to bring for the parts at rest, with no barrier or resonance calculated, and a negative one means that the step gives out energy. Single points in PySCF, in a triple-zeta basis with diffuse functions (quadruple zeta for CCSD(T)), on ωB97X-D3(BJ) structures, with a shared spin–orbit shift and, unless the value is vertical, zero-point energy. A member may never have been made. Each ion has the lowest form that any start reached. Other isomers weren't searched for, and may lie lower. Thresholds of attachment aren't checked against measurements."], "members": [{"member": "e⁻ + BBr2I → BBr2⁻ + I", "ωB97M-V": 1.69, "PBE0-D3(BJ)": 1.93, "r²SCAN-D4": 1.87, "B2GP-PLYP-D3(BJ)": 1.88, "CCSD(T)": 1.62}, {"member": "e⁻ + BBrI2 → BBrI⁻ + I", "ωB97M-V": 1.52, "PBE0-D3(BJ)": 1.76, "r²SCAN-D4": 1.68, "B2GP-PLYP-D3(BJ)": 1.72, "CCSD(T)": 1.43}], "agreement": {"margin": 0.05, "all methods": {"on_each_member's_sign": {"agree": 2, "disagree": 0}, "on_each_pair's_order": {"agree": 1, "disagree": 0}}, "PBE0-D3(BJ) against ωB97M-V": {"on_each_member's_sign": {"agree": 2, "disagree": 0}, "on_each_pair's_order": {"agree": 1, "disagree": 0}, "mean_difference": 0.24, "mean_absolute_difference_as_percent_of_the_mean_size": 15.0, "mean_absolute_difference_in_changes_between_members_as_percent_of_their_mean_size": 0.0}, "r²SCAN-D4 against ωB97M-V": {"on_each_member's_sign": {"agree": 2, "disagree": 0}, "on_each_pair's_order": {"agree": 1, "disagree": 0}, "mean_difference": 0.17, "mean_absolute_difference_as_percent_of_the_mean_size": 10.6, "mean_absolute_difference_in_changes_between_members_as_percent_of_their_mean_size": 11.8}, "B2GP-PLYP-D3(BJ) against ωB97M-V": {"on_each_member's_sign": {"agree": 2, "disagree": 0}, "on_each_pair's_order": {"agree": 1, "disagree": 0}, "mean_difference": 0.195, "mean_absolute_difference_as_percent_of_the_mean_size": 12.1, "mean_absolute_difference_in_changes_between_members_as_percent_of_their_mean_size": 5.9}, "CCSD(T) against ωB97M-V": {"on_each_member's_sign": {"agree": 2, "disagree": 0}, "on_each_pair's_order": {"agree": 1, "disagree": 0}, "mean_difference": -0.08, "mean_absolute_difference_as_percent_of_the_mean_size": 5.0, "mean_absolute_difference_in_changes_between_members_as_percent_of_their_mean_size": 11.8}}}]}